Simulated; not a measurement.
{"formula": "ScNi2B2C", "space_group": "I4/mmm", "property": "plasma frequency and Fermi velocity", "method": {"name": "r²SCAN", "program": "The DFT code and BoltzTraP2 26.3.1", "known_error": "In our tests on 28 metals, its plasma frequencies missed the measured ones by 13% in the median and were mostly too high, most of all in the magnets Fe and FeSn, at 1.7 and 2.6 times the measured."}, "notes": ["BoltzTraP2 interpolated the bands from 338 irreducible k-points. The sums over the Fermi surface are at 300 K, without spin–orbit coupling. The plasma frequency is Drude's, unscreened. All electrons are taken to have one mean free path λ, which isn't calculated. Correlations that make electrons heavier are left out."], "structure": {"cell": {"a": 3.363, "c": 10.609}, "sites": [["Sc", "2a", 0, 0, 0], ["Ni", "4d", 0, 0.5, 0.25], ["B", "4e", 0, 0, 0.3605], ["C", "2b", 0, 0, 0.5]], "relaxed_in": "r²SCAN", "starting_structure": "a calculated one, made by putting other elements into a structure from the Materials Project or the Crystallography Open Database and relaxing it with the learned potential PET-OMat"}, "values": {"plasma_frequency_eV": 4.48, "rms_fermi_velocity_1e5_m_per_s": 3.69, "resistivity_times_mean_free_path_1e-16_ohm_m2": 10.0, "lowest_plasma_frequency_eV": 4.41, "highest_plasma_frequency_eV": 4.51, "resistivity_times_mean_free_path_along_best_axis_1e-16_ohm_m2": 9.9, "resistivity_times_mean_free_path_along_worst_axis_1e-16_ohm_m2": 10.2}, "ground_state": {"method": "r²SCAN", "program": "dft", "energy_above_hull_meV_per_atom": 0, "magnetic_order": "none"}, "notes_on_the_results": {"notes": ["The plasma frequency is 4.51 eV in the ab plane and 4.41 along c, with a root mean square of 4.48. On their own k-mesh, these sums have 0.56 states per eV and atom at the Fermi level.", "The resistivity times λ is 9.90 × 10⁻¹⁶ Ω m² in the ab plane and 10.2 along c, with a harmonic mean of 10.0."]}, "run_times": {"this_property": ["r²SCAN single point with band energies, 3 runs (6 atoms, 800 k-points): from 9 s (bands at 117 k-points) to 16 s (bands at 320 k-points) on 4 vCPUs (AMD EPYC), summing to 39 s.", "BoltzTraP2, band interpolation and Boltzmann transport, 2 runs (6 atoms, 4 bands): 5 s (117 irreducible k-points) and 5 s (338 irreducible k-points) on 4 vCPUs (AMD EPYC).", "Together these used 3.3 vCPU-minutes."]}}